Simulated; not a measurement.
{"formula": "RbBe2AlF8", "space_group": "R-3m", "property": "effective masses", "method": {"name": "r²SCAN without spin–orbit coupling or phonons, as the bare bands' conductivity masses, averaged over each edge's carriers at 300 K", "program": "The DFT code and BoltzTraP2 26.3.1", "known_error": "We have no test on bands as narrow as its holes', whose masses depend strongly on the functional, and whose real carriers often hop as small polarons, while in our tests the electrons' masses of 12 semiconductors were 8% off HSE06's."}, "notes": ["A carrier's mass is the harmonic mean over directions.", "The distance to the next band is the least at one k-point, among the states within 0.1 eV of the edge.", "Coordinates of k are in the reciprocal axes of the conventional cell.", "The remaining notes are on the crystal's structure and ground state.", "The gap of a halide in r²SCAN is typically 25 to 35% too narrow, by our tests."], "structure": {"cell": {"a": 5.03, "c": 23.378}, "sites": [["Rb", "3a", 0, 0, 0], ["Be", "6c", 0, 0, 0.2365], ["Al", "3b", 0, 0, 0.5], ["F", "6c", 0, 0, 0.2999], ["F", "18h", 0.1667, 0.8333, 0.2118]], "relaxed_in": "r²SCAN", "starting_structure": "a calculated one from the Alexandria database"}, "values": {"electron_mass_mₑ": 0.62, "electron_masses_by_direction_mₑ": {"in the ab plane": 0.65, "along c": 0.58}, "electron_density_of_states_mass_mₑ": 0.62, "effective_density_of_conduction_states_at_300_K_per_cm3": 1.2e+19, "conduction_bottom_at": "Γ", "distance_to_the_next_conduction_band_eV": 2.34, "hole_mass_mₑ": 8.6, "hole_masses_by_direction_mₑ": {"in the ab plane": 11, "along c": 5.8}, "hole_density_of_states_mass_mₑ": 12, "effective_density_of_valence_states_at_300_K_per_cm3": 1e+21, "valence_top_at": "zone-boundary point k = (0, 0, 1.5)", "distance_to_the_next_valence_band_eV": 0.0}, "ground_state": {"method": "r²SCAN", "program": "dft", "energy_above_hull_meV_per_atom": 23, "magnetic_order": "none"}, "notes_on_the_results": {"notes": ["Two bands meet at the valence top, to within 5 meV."]}, "run_times": {"this_property": ["r²SCAN single point with band energies, 2 runs (12 atoms, 64 k-points): 6 s (bands at 40 k-points) and 11 s (bands at 59 k-points) on 4 vCPUs.", "r²SCAN single point with band energies, 3 runs (12 atoms, 64 k-points): from 6 s to 14 s (both of those: bands at 320 k-points) on 16 vCPUs, summing to 29 s.", "BoltzTraP2, band interpolation and Boltzmann transport (12 atoms, 5 bands, 205 irreducible k-points): 9 s on 4 vCPUs (AMD EPYC).", "Together these used 9.5 vCPU-minutes."]}}